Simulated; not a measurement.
{"property": "adsorption energy", "adsorbate": "AcOH", "adsorbate_name": "acetic acid", "adsorbate_formula": "C2H4O2", "surface": "bare rutile SnO₂(110)", "series": ["Adsorption of AcOH on bare oxides, changing the oxide", "Adsorption of AcOH on the bare (110) faces of rutile oxides, changing the metal", "Adsorption of AcOH on rutile SnO₂(110), changing how the surface is ended"], "definition": "The energy of the slab with one adsorbate, less those of the relaxed clean slab and the free adsorbate, so that a negative one means binding. It has no zero-point, thermal or spin–orbit term.", "method": "Plane-wave PAW DFT, with a dipole correction and Gaussian smearing of 0.01 eV, extrapolated to none. r²SCAN+rVV10 relaxed the slabs at a cutoff of 570 eV with the Γ point. rev-vdW-DF2, RPBE-D3, HSE06-D3 and ωB97M-V are self-consistent single points on those structures, at 510 eV (570 for ωB97M-V). D3 is the dftd3 library's, with zero damping for RPBE and Becke–Johnson damping for HSE06. The free adsorbate is in a box, at Γ. The DFT code's cutoffs are the middle of a smooth edge, and its single points have its search for lower electronic states. The slab's runs have no spin, and that with the adsorbate was tested for a magnetic state.", "slab": "The slab was cut from the bulk crystal, with 4 trilayers, of which the lowest 2 are held. Its back is bare and relaxed. Its cell has 96 O and 48 Sn, and one adsorbate on one side, which is 0.78 per nm².", "search": "The learned potential PET-MAD with D3 and another learned potential proposed poses from 240 starts and 48 further moves. DFT took a few steps in 16 trials, and went on to relax 9. The search was for the whole molecule, and didn't look for its reactions, whose products may lie much lower. Whichever whole structure was lowest was relaxed further, with a tolerance of 0.005 eV/Å, and 1 that then reacted was dropped, with any similar ones. Starts were put in contact, so a barrier may lie between the gas and a structure here.", "known_errors": "Against 25 measured energies of small molecules on bare MgO, TiO₂ and ZnO, r²SCAN+rVV10 passed our check. It missed them by 0.12 eV on average (20% of their mean), always binding too strongly, and changes between like cases by 0.08 eV (23%). The other methods' errors in the energies were 9% in rev-vdW-DF2, 17% in RPBE-D3, 24% in HSE06-D3 and 19% in ωB97M-V. In 76 adsorptions of molecules on silicon and, less often, its oxide and nitride, mostly weak ones, the mean differences from our values corrected to CCSD(T) were 8% (0.05 eV) for r²SCAN+rVV10, 10% for rev-vdW-DF2, 12% for ωB97M-V, 15% for RPBE-D3 and 17% for HSE06-D3. In 70 random cases, two searches that were at least as thorough as this one differed by over 0.05 eV in five (by up to 1.2 eV, or about 50%), and in a sixth only one of them found a minimum with the molecule whole. So a lower structure is missed in a few per cent or more. In 25 cases, 1.3 to 2 times the area moved the energy by 0.02 eV on average (1%), and 0.19 at most. In 27 cases on nine crystalline faces, a slab half as thick again moved it by 0.01 eV on average (1%) and 0.08 at most, but on rutile TiO₂(110) the thickness moved it by up to 0.3 eV (12%).", "notes": ["Binding on this face changes with the number of layers. On the bare slab, split water is bound about 0.1 eV (6%) more weakly than with five or six."], "adsorption_energy_eV": {"r²SCAN+rVV10": -1.41, "rev-vdW-DF2": -1.07, "RPBE-D3": -0.7, "HSE06-D3": -1.28, "ωB97M-V": -1.45}, "agreement": "The 5 functionals agree on the sign. They span 0.75 eV, or 53% of r²SCAN+rVV10's value.", "lower_product_from_another_start": {"about": "So in r²SCAN+rVV10 the whole adsorbate is at best metastable. The barrier to this wasn't calculated and may be high, and other products may lie lower.", "binding": "It is split into C2H3O2 (bonded to the surface's Sn) and H (bonded to the surface's O). Within the adsorbate 1 O–H bond opened.", "energy_from_the_same_zero_eV": {"r²SCAN+rVV10": -3.18, "rev-vdW-DF2": -2.65, "RPBE-D3": -2.34, "HSE06-D3": -3.08, "ωB97M-V": -3.3}}, "log10_of_the_desorption_rate_per_s": {"about": "Only an estimate, which takes the binding energy for the barrier. Its prefactor of 1e16 per second is assumed, and could be off by two or three powers of ten. Each 0.1 eV of error in the energy is about another, and r²SCAN+rVV10 mostly binds too strongly, so the true rate is probably higher, and may lie outside the range. A reaction may come first.", "150 °C": {"r²SCAN+rVV10": -1, "range_over_the_functionals": [-1, 8]}, "300 °C": {"r²SCAN+rVV10": 4, "range_over_the_functionals": [3, 10]}}, "in_r²SCAN+rVV10": {"geometry": {"about": "A bond here is a distance within 0.4 Å of the sum of two covalent radii, or 0.3 Å with H.", "binding": "1 of its O is bonded to 1 Sn of the surface; 1 of its C is bonded to 1 O of the surface. It donates 1 hydrogen bond.", "bonds_to_the_surface": {"adsorbate O (which had bonds to 1 C) to surface Sn (which had bonds to 5 O)": {"ang": [2.04], "bond_index_ICOBI": [0.54]}, "adsorbate C (which had bonds to 1 C and 2 O) to surface O (which had bonds to 2 Sn)": {"ang": [1.6], "bond_index_ICOBI": [0.67]}}, "hydrogen_bonds_ang": [{"adsorbate O–H···O": 2.01}], "height_of_its_lowest_O_over_the_outermost_O_ang": 0.52, "its_most_changed_bonds_free_and_adsorbed_ang": {"C–O": [[1.203, 1.33], [1.356, 1.381]], "C–C": [[1.496, 1.511]], "C–H": [[1.085, 1.09], [1.091, 1.089], [1.09, 1.089]]}, "angles_free_and_adsorbed_deg": {"at its bonded C": [[111.3, 122.4, 126.3], [109.4, 112.5, 114.8]]}, "largest_move_in_the_slab_but_for_H_ang": {"O": 0.43}, "shortest_distance_to_its_periodic_images_ang": 8.74}, "parts_of_the_energy_eV": {"straining_the_slab": 0.99, "straining_the_adsorbate": 1.91, "joining_the_two_in_those_shapes": -4.31}, "rVV10's_term_within_the_whole_eV": -0.36, "bader_charges_e": {"net_on_the_adsorbate's_atoms": -0.11, "at_its_closest_bonds_before_and_after": {"adsorbate O (which had bonds to 1 C)": [-1.23, -1.24], "surface Sn (which had bonds to 5 O)": [2.53, 2.6], "adsorbate C (which had bonds to 1 C and 2 O)": [1.64, 1.54], "surface O (which had bonds to 2 Sn)": [-1.22, -1.16]}}, "dipole_of_the_free_adsorbate_debye": 1.77, "shift_of_the_vacuum_level_on_adsorption_eV": -0.47, "structure": {"about": "In Å, from the slab's nearest atom, with z along the outward normal.", "cell_ang": [[11.709, 0.0, 0.0], [4.018, 10.997, 0.0], [0.0, 0.0, 34.0]], "adsorbate": ["C 0.91 -0.23 2.26", "C 0.57 -1.07 1.05", "O 1.64 -1.69 0.55", "O -0.44 -1.98 1.24", "H 0.01 0.26 2.64", "H 1.65 0.53 2.00", "H 1.32 -0.89 3.02", "H -1.31 -1.57 1.37"], "nearest_atoms_of_the_slab": ["O 0.00 0.00 0.00", "O -2.78 -1.49 0.00", "Sn 1.73 -2.36 -1.37", "O 2.49 2.07 0.02", "O 2.39 -0.39 -1.66", "Sn -1.52 -0.66 -1.29", "O -0.35 -2.32 -1.59", "O 3.80 -2.49 -1.23", "O 1.13 -4.35 -1.19", "Sn 1.22 1.23 -1.24", "Sn -0.86 -4.28 -1.55", "Sn 4.39 -0.59 -1.57", "Sn -4.12 -2.45 -1.13"]}}, "orbital_levels_from_the_vacuum_eV": {"about": "A thin slab's edges differ from a thick crystal's, and may be those of either face. An empty level within 1.2 eV of the vacuum is left out.", "r²SCAN+rVV10": {"clean_slab_over_the_whole_zone": {"highest_filled": -7.83, "lowest_empty": -6.4}, "free_adsorbate": {"highest_filled": -6.82}, "with_the_adsorbate_on_the_mesh": {"highest_filled": -7.39, "lowest_empty": -5.91, "shares_of_those_on_the_adsorbate": [0.0, 0.01]}}, "HSE06": {"clean_slab_over_the_whole_zone": {"highest_filled": -8.64, "lowest_empty": -6.22}, "free_adsorbate": {"highest_filled": -7.8}, "with_the_adsorbate_on_the_mesh": {"highest_filled": -8.22, "lowest_empty": -5.74, "shares_of_those_on_the_adsorbate": [0.0, 0.01]}}}, "runs_below": "They are those on the slab with its adsorbate, and any that ran out of memory. The references' had like inputs, and are left out with their warnings. The first steps were stopped after six on purpose, which the DFT code can call a failure.", "run_times": ["relaxations with a learned potential, and not DFT (152 atoms): 49 s on one shared H100.", "search for poses with the learned potential PET-MAD-S 1.6.0 and D3 (152 atoms): 1,498 s on 16 vCPUs (AMD EPYC).", "r²SCAN+rVV10 first steps from several poses in the DFT code, 5 runs (152 atoms): 278 to 584 s each on 8 vCPUs (AMD EPYC).", "r²SCAN+rVV10 relaxation, 11 runs (152 atoms): 159 to 1,344 s each on 8 vCPUs (AMD EPYC, AMD EPYC 9755).", "run in the DFT code that needed more memory, 5 runs: 164 to 1,549 s each on 8 vCPUs (AMD EPYC, AMD EPYC 9755).", "r²SCAN+rVV10 single point, 4 runs (152 atoms): 129 to 321 s each on 16 vCPUs (AMD EPYC, AMD EPYC 9755).", "rev-vdW-DF2 and RPBE single points, 2 runs (152 atoms): 115 to 123 s each on 8 vCPUs (AMD EPYC, AMD EPYC 9755).", "HSE06 single point (152 atoms): 1,107 s on 8 vCPUs (AMD EPYC 9755).", "ωB97M-V single point (152 atoms): 2,640 s on 16 vCPUs (AMD EPYC 9755).", "HSE06 single point (152 atoms): 17 s on one H200.", "ωB97M-V single point (152 atoms): 28 s on one H200."]}